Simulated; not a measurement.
{"material": "amorphous Ga₁₇Se₈₃", "family": "infrared chalcogenide glasses", "design": {"base": "Se", "second": "Ga", "second_percent": 17, "third": null, "third_percent": 0, "fourth": null, "fourth_percent": 0}, "nominal_atomic_percent": {"Ga": 17.0, "Se": 83.0}, "method": "One cell of this glass, which learned potentials quenched from the melt and DFT then relaxed. One cell's values scatter about the glass's. The melts were cooled under a load, which was chosen to bring six trial glasses near their measured densities. So fast a quench leaves more disorder than a real glass has, and the composition may really crystallise or unmix. VASP then calculated the cells in r²SCAN+rVV10 at one k-point, without spin. A cell counts as relaxed if no force is over 0.15 eV/Å. A learned potential proposes how the ions follow a strain or a field, and directions in which it slides are pinned. That can leave one cell's modulus a fifth too high. The moduli are Voigt's averages, an upper bound. Neighbours are counted within 0.4 Å of the sum of their covalent radii but not across four-membered rings, and their means are over the atoms. The mean bond length averages each kind of bond's median. The formation energy is from the elements' crystals and molecules, whose runs had their own cutoff and k-meshes, with no correction. The electrons' responses are plain r²SCAN's. The spectrum is of independent electrons on a finer mesh, with the empty bands raised by HSE06's shift. Tauc's line is fitted where α is 100,000 to 400,000 per cm. The index is at 1550 nm, from that spectrum alone. The index leaves out the defects' absorption, below the Tauc gap or under 0.25 eV in r²SCAN. A nearly gapless cell's index can be a fifth from the others'.", "check_against_measurements": {"summary": "Against measurements on chalcogenide films and glasses, this method's mean error, and its root-mean-square error in a change, were: density 3% low and 4% (32 cases, and 1 with no value); Young's modulus 14% low and 20% (32 cases); index 7% high and 11% (18 cases); dielectric constant κ 4% high and 24% (8 cases, and 2 with no value); Tauc gap 22% low and 29% (27 cases). Over amorphous materials of all sorts, they were 1% high and 2% for 50 bond lengths, and 1% high and 13% for 53 coordination numbers. Between like materials the Tauc gap did no better than predicting no change. There were too few cases to judge dielectric constant κ. No formation energy or thermal conductivity was compared.", "properties": {"density": {"bar": "met", "least_change_taken_as_resolved": "10%"}, "Young's modulus": {"bar": "missed, with an error in a change of 20%, against a bar of 13% and 44% for predicting no change", "least_change_taken_as_resolved": "22%"}, "refractive index": {"bar": "missed, with an error in a change of 11%, against a bar of 3.5% and 22% for predicting no change", "least_change_taken_as_resolved": "13%"}, "mean bond length": {"bar": "missed, with an error in a change of 2.7% among films, against a bar of 2% and 22% for predicting no change", "least_change_taken_as_resolved": "4%"}, "mean coordination number": {"bar": "missed, with an error in a change of 13% (15% among films), against a bar of 10% and 69% for predicting no change", "least_change_taken_as_resolved": "17%"}}, "failed": {"Tauc gap, between like materials": "an error in a change of 29%, against a bar of 9% and 24% for predicting no change"}}, "atoms_in_the_cell": {"Ga": 18, "Se": 85}, "density_g_per_cm3": 4.403, "youngs_modulus_gpa": 18.738, "mean_coordination": 2.485, "mean_bond_length_angstrom": 2.398, "formation_energy_ev_per_atom": -0.197, "bulk_modulus_gpa": 13.749, "shear_modulus_gpa": 7.36, "failures": [], "structure_from_the_learned_potential": {"cubic_cell_side_angstrom": 14.363, "positions_angstrom": {"Ga": [[14.168, 13.173, 5.908], [10.644, 10.184, 11.951], [7.01, 0.449, 6.645], [4.489, 8.162, 10.026], [12.912, 11.457, 3.646], [1.536, 10.639, 3.317], [10.873, 9.595, 8.268], [4.935, 11.976, 8.847], [4.841, 10.774, 1.949], [10.322, 12.692, 9.588], [7.46, 10.087, 10.648], [4.354, 10.941, 5.539], [5.512, 8.054, 4.491], [3.241, 14.337, 6.509], [4.815, 2.687, 6.526], [8.409, 2.85, 5.458], [7.594, 5.87, 3.468], [4.821, 4.402, 3.471]], "Se": [[6.615, 1.745, 12.568], [8.979, 11.578, 13.058], [9.296, 1.309, 11.252], [5.768, 12.118, 0.229], [3.442, 9.152, 0.849], [12.208, 13.478, 4.582], [4.1, 0.597, 13.311], [0.242, 4.529, 6.625], [0.508, 10.724, 12.554], [0.646, 0.906, 14.3], [3.556, 3.59, 1.645], [11.895, 0.831, 1.969], [10.359, 11.713, 7.427], [13.053, 5.99, 3.641], [7.191, 3.494, 3.417], [3.476, 12.045, 3.511], [3.753, 8.677, 5.879], [6.672, 9.924, 3.393], [13.06, 1.115, 11.735], [9.229, 12.713, 3.278], [3.733, 4.751, 9.135], [8.166, 12.409, 10.969], [0.186, 10.698, 5.315], [9.483, 5.86, 8.884], [13.784, 10.165, 0.136], [6.721, 9.447, 12.84], [4.144, 0.236, 11.006], [9.089, 0.563, 5.481], [7.387, 6.916, 5.699], [12.905, 2.18, 9.687], [11.369, 9.763, 3.039], [3.653, 1.519, 8.252], [0.721, 6.126, 8.263], [2.443, 3.764, 12.478], [12.059, 11.835, 10.995], [2.43, 9.232, 12.449], [0.121, 11.905, 1.738], [13.062, 9.285, 9.254], [5.119, 7.757, 12.316], [4.191, 12.232, 11.068], [9.492, 5.297, 0.54], [3.973, 4.687, 5.625], [2.181, 8.725, 10.089], [2.468, 5.918, 13.54], [0.938, 13.994, 9.348], [2.013, 8.445, 2.581], [10.23, 11.218, 1.621], [0.8, 5.501, 4.571], [5.431, 6.604, 2.536], [11.389, 8.616, 13.617], [3.099, 12.031, 7.292], [13.489, 13.083, 8.202], [8.46, 14.21, 1.711], [8.067, 4.764, 10.395], [7.044, 2.761, 0.179], [1.281, 0.534, 5.341], [0.811, 1.986, 9.008], [6.135, 13.947, 1.676], [9.817, 3.569, 11.481], [0.924, 1.055, 2.306], [7.317, 5.096, 14.096], [3.225, 1.38, 2.366], [12.973, 6.923, 9.031], [13.783, 6.417, 11.827], [6.706, 11.352, 5.444], [10.646, 4.127, 7.793], [10.929, 7.855, 6.58], [2.171, 13.607, 13.822], [12.619, 4.234, 2.22], [12.481, 2.841, 13.247], [5.336, 6.353, 8.716], [10.812, 1.727, 0.076], [9.492, 8.852, 10.238], [10.151, 4.478, 5.54], [9.472, 6.799, 2.393], [9.191, 8.478, 5.165], [7.046, 2.785, 7.49], [9.97, 0.676, 9.074], [5.137, 0.658, 5.086], [11.587, 6.529, 12.529], [6.975, 12.838, 7.955], [4.386, 3.853, 11.252], [5.945, 9.712, 8.828], [0.265, 6.032, 14.121], [11.537, 2.541, 3.568]]}}, "structure_relaxed_by_dft": {"cubic_cell_side_angstrom": 14.43, "positions_angstrom": {"Ga": [[14.201, 13.226, 6.054], [10.615, 10.216, 12.055], [7.044, 0.431, 6.659], [4.433, 8.268, 10.041], [13.006, 11.472, 3.737], [1.566, 10.651, 3.438], [10.843, 9.659, 8.301], [4.987, 12.172, 8.94], [4.846, 10.818, 2.018], [10.283, 12.755, 9.776], [7.452, 10.106, 10.693], [4.406, 10.945, 5.625], [5.589, 8.023, 4.496], [3.246, 14.355, 6.576], [4.843, 2.636, 6.563], [8.411, 2.796, 5.373], [7.598, 5.765, 3.359], [4.819, 4.325, 3.504]], "Se": [[7.207, 1.559, 11.857], [8.863, 11.517, 13.166], [9.743, 1.35, 11.526], [5.714, 12.177, 0.276], [3.417, 9.187, 0.909], [12.268, 13.511, 4.636], [3.985, 0.709, 13.66], [0.227, 4.725, 6.742], [0.455, 10.783, 12.679], [0.599, 0.652, 14.335], [3.662, 3.503, 1.604], [12.069, 0.755, 1.978], [10.394, 11.853, 7.57], [13.022, 6.022, 3.663], [7.164, 3.381, 3.321], [3.498, 12.078, 3.601], [3.824, 8.653, 5.895], [6.717, 9.941, 3.419], [13.088, 1.323, 11.684], [9.411, 12.764, 3.063], [3.886, 4.662, 9.264], [8.098, 12.436, 11.064], [0.199, 10.743, 5.446], [9.705, 5.808, 8.785], [13.799, 10.19, 0.191], [6.659, 9.451, 12.886], [4.195, 0.427, 11.324], [9.092, 0.511, 5.459], [7.485, 6.827, 5.614], [13.194, 2.669, 9.795], [11.397, 9.833, 3.063], [3.807, 1.394, 8.367], [0.789, 6.331, 8.338], [2.23, 4.043, 12.491], [11.997, 11.991, 11.252], [2.2, 9.058, 12.475], [0.158, 11.871, 1.811], [13.08, 9.471, 9.248], [4.989, 7.818, 12.356], [4.233, 12.488, 11.18], [9.278, 5.109, 0.288], [3.894, 4.568, 5.638], [2.154, 9.066, 10.102], [2.4, 6.032, 13.84], [0.951, 14.226, 9.412], [2.067, 8.452, 2.681], [10.508, 11.306, 1.471], [0.704, 5.604, 4.608], [5.381, 6.55, 2.568], [11.327, 8.618, 13.715], [3.142, 12.048, 7.389], [13.515, 13.283, 8.38], [8.527, 14.311, 1.569], [8.38, 4.706, 10.411], [6.922, 2.488, 13.965], [1.26, 0.516, 5.47], [0.944, 2.127, 8.95], [6.232, 13.983, 1.721], [10.112, 3.776, 11.653], [0.863, 1.112, 2.251], [7.099, 4.857, 13.777], [3.161, 1.335, 2.386], [13.119, 7.126, 9.182], [13.878, 6.572, 11.91], [6.759, 11.348, 5.444], [10.813, 4.109, 7.613], [10.998, 7.959, 6.565], [2.305, 13.54, 14.071], [12.582, 4.226, 2.277], [12.789, 2.939, 13.434], [5.345, 6.407, 8.853], [11.05, 1.891, 0.149], [9.507, 8.875, 10.292], [10.178, 4.425, 5.375], [9.277, 6.731, 2.005], [9.264, 8.426, 5.086], [7.093, 2.812, 7.455], [9.979, 0.738, 9.297], [5.133, 0.596, 5.129], [11.653, 6.589, 12.552], [7.047, 12.941, 8.054], [4.28, 3.824, 11.463], [5.898, 9.829, 8.89], [0.16, 6.154, 14.277], [11.604, 2.462, 3.617]]}}, "run_times": ["melt and quench on a learned NEP in LAMMPS, and an anneal on PET-MAD-S 1.6, 6 runs (97 to 104 atoms): 668 to 908 s each on 4 vCPUs (AMD EPYC, Intel Xeon).", "r²SCAN+rVV10 relaxation in VASP, 6 runs (97 to 104 atoms): 667 to 1,477 s each on 16 vCPUs (AMD EPYC, Intel Xeon).", "a step, with no result, 4 runs: 65 to 118 s each on 16 vCPUs (AMD EPYC, Intel Xeon).", "r²SCAN+rVV10 elastic constants in VASP, 6 runs (97 to 104 atoms): 790 to 1,356 s each on 16 vCPUs (AMD EPYC, Intel Xeon).", "HSE06 levels in VASP, 4 runs (97 to 104 atoms): 353 to 1,090 s each on 16 vCPUs (AMD EPYC, Intel Xeon).", "r²SCAN optical spectrum in VASP, 4 runs (97 to 104 atoms): 524 to 682 s each on 16 vCPUs (AMD EPYC, Intel Xeon)."]}